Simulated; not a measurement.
{"series": "Loss of nPr from MMe3(nPr) as a radical, in the gas", "what_changes": "the central atom, M", "about": "These values are gathered from the members' own records, and the series may have further members that aren't given here. A pair of members is compared in the methods that have both. The methods disagree on it if two put it in opposite orders, each by more than any stated margin, and it's otherwise too close to tell if one is within that margin. Signs are counted likewise. A percentage is null where the mean size is within the margin. Agreement between methods doesn't show that they're right.", "quantities": [{"quantity": "the reaction's enthalpy at 298 K, in kJ/mol", "methods_and_checks": ["Single points, in Gaussian bases, on PBE0-D3(BJ) structures, with shared vibrational and spin–orbit terms. CCSD(T) is in a triple-zeta basis, with MP2's correction to quadruple zeta. A member may never have been made. The check that follows covers only the members that are marked as within it. On 36 measured main-group bond enthalpies (nearly all to H, halogens or alkyls, and none of them to Ga or In), ωB97M-V is off by a mean of 10 kJ/mol (3.1%), and passes the marks that were set beforehand."], "members": [{"member": "SiMe3(nPr)", "note": "It's within the check.", "ωB97M-V": 378.8, "PBE0-D3(BJ)": 353.6, "r²SCAN-D4": 337.2, "ωB97M(2)": 378.1, "CCSD(T)": 371.3}, {"member": "GeMe3(nPr)", "note": "It's within the check.", "ωB97M-V": 322.4, "PBE0-D3(BJ)": 311.4, "r²SCAN-D4": 294.6, "ωB97M(2)": 331.2, "CCSD(T)": 329.4}, {"member": "SnMe3(nPr)", "note": "It's within the check.", "ωB97M-V": 277.7, "PBE0-D3(BJ)": 265.9, "r²SCAN-D4": 246.9, "ωB97M(2)": 283.7, "CCSD(T)": 282.3}], "agreement": {"margin": 4.0, "all methods": {"on_each_member's_sign": {"agree": 3, "disagree": 0}, "on_each_pair's_order": {"agree": 3, "disagree": 0}}, "PBE0-D3(BJ) against ωB97M-V": {"on_each_member's_sign": {"agree": 3, "disagree": 0}, "on_each_pair's_order": {"agree": 3, "disagree": 0}, "mean_difference": -16.0, "mean_absolute_difference_as_percent_of_the_mean_size": 4.9, "mean_absolute_difference_in_changes_between_members_as_percent_of_their_mean_size": 14.0}, "r²SCAN-D4 against ωB97M-V": {"on_each_member's_sign": {"agree": 3, "disagree": 0}, "on_each_pair's_order": {"agree": 3, "disagree": 0}, "mean_difference": -33.4, "mean_absolute_difference_as_percent_of_the_mean_size": 10.2, "mean_absolute_difference_in_changes_between_members_as_percent_of_their_mean_size": 13.6}, "ωB97M(2) against ωB97M-V": {"on_each_member's_sign": {"agree": 3, "disagree": 0}, "on_each_pair's_order": {"agree": 3, "disagree": 0}, "mean_difference": 4.7, "mean_absolute_difference_as_percent_of_the_mean_size": 1.6, "mean_absolute_difference_in_changes_between_members_as_percent_of_their_mean_size": 9.4}, "CCSD(T) against ωB97M-V": {"on_each_member's_sign": {"agree": 3, "disagree": 0}, "on_each_pair's_order": {"agree": 3, "disagree": 0}, "mean_difference": 1.37, "mean_absolute_difference_as_percent_of_the_mean_size": 2.0, "mean_absolute_difference_in_changes_between_members_as_percent_of_their_mean_size": 14.3}}}, {"quantity": "the length of the bond that breaks, in Å", "methods_and_checks": ["Relaxed in PBE0-D3(BJ), in the DFT code. On 33 measured gas-phase bond lengths, PBE0-D3(BJ) is off by a mean of 0.009 Å (0.5%), and passes the marks that were set beforehand."], "members": [{"member": "SiMe3(nPr)", "PBE0-D3(BJ)": 1.882}, {"member": "GeMe3(nPr)", "PBE0-D3(BJ)": 1.959}, {"member": "SnMe3(nPr)", "PBE0-D3(BJ)": 2.164}]}]}